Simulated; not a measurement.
{"formula": "Cu2BeSiTe4", "space_group": "I-42m", "property": "quasiparticle band gap", "method": {"name": "G₀W₀ from r²SCAN with the DFT code's correction for the incomplete basis, without phonons or spin–orbit coupling, but for the values that name the coupling", "program": "The DFT code, with the basis correction from", "known_error": "In our tests on 40 compounds of Cu, G₀W₀ from r²SCAN with the basis correction and the self-energy's diagonal alone missed 26 measured band gaps by 0.3 eV on average (by 14% in the median) and by 0.8 at worst, and was too wide in 6 and too narrow in 20. It lay from 0.19 eV below to 0.78 eV above the 14 measured optical gaps, which excitons can lower, and differed from them by 7% in the median. Spin–orbit coupling was included in those tests."}, "notes": ["For the gap with spin–orbit coupling, each band edge is moved as the coupling moves it in r²SCAN.", "Coordinates of k are in the reciprocal axes of the conventional cell.", "The remaining notes are on the crystal's structure and ground state.", "The ground state's two gaps alone don't show whether spin–orbit coupling has inverted the bands."], "values": {"band_gap_eV": 0.96, "gap_type": "indirect", "valence_top_at": "Γ", "conduction_bottom_at": "zone-boundary point k = (0.5, 0.5, 0)", "least_direct_gap_eV": 1.18, "least_direct_gap_at": "Γ", "numerical_error_eV": 0.25, "quasiparticle_weight_at_valence_top": 0.73, "quasiparticle_weight_at_conduction_bottom": 0.76, "gap_between_the_same_states_in_r²SCAN_eV": 0.33, "gap_between_the_same_states_with_bare_exchange_eV": 6.6, "band_gap_with_spin_orbit_eV": 0.8, "least_direct_gap_with_spin_orbit_eV": 1.0}, "structure": {"cell": {"a": 5.786, "c": 11.838}, "sites": [["Cu", "4d", 0, 0.5, 0.25], ["Be", "2a", 0, 0, 0], ["Si", "2b", 0, 0, 0.5], ["Te", "8i", 0.244, 0.244, 0.1245]], "relaxed_in": "r²SCAN+rVV10", "starting_structure": "a calculated one, made by putting other elements into a structure from the Materials Project or the Crystallography Open Database and relaxing it with the learned potential PET-OMat"}, "ground_state": {"method": "r²SCAN+rVV10", "program": "dft", "energy_above_hull_meV_per_atom": 33, "band_gap_eV": 0.31, "band_gap_with_spin_orbit_eV": 0.15, "magnetic_order": "none"}, "notes_on_the_results": {"notes": ["G₀W₀ starts from r²SCAN without rVV10, whose gap on this structure is 0.33 eV.", "On 64 k-points, with the screening and the empty bands cut off at 100 eV, G₀W₀'s gap is an unconverged 0.66 eV between the final edge states. Extrapolating the mesh, from 32 and 64 points, changes that by +0.06 eV. The DFT code's own correction for the incomplete basis, taken from two further runs on that finer mesh, one without it and one with it and with the program's own choice of bands and screening cutoff, changes it by +0.25 eV. The numerical error is about ±0.25 eV, mostly from the basis. The basis's share of that error isn't measured for this crystal, but is taken as 40% of the correction, and at least 0.25 eV.", "The compact d levels of Cu converge very slowly with the basis in GW, so where they form a band edge, the gap rests on the DFT code's correction for that basis, and may be off by a few tenths of an eV.", "As is usual, this G₀W₀ takes only the self-energy's diagonal, and linearises the quasiparticle equation. The weights Z are from the runs without the basis correction.", "The DFT code gives the quasiparticle levels and their correction for the basis, and our own scripts extrapolate them in k-points and interpolate them onto a denser mesh of k-points."]}, "run_times": {"this_property": ["G₀W₀@r²SCAN quasiparticle energies with their ground state (8 atoms, 32 k-points, 504 bands, 100 eV screening cutoff): 31 s on 4 vCPUs (AMD EPYC).", "G₀W₀@r²SCAN quasiparticle energies with their ground state (8 atoms, 4×4×4 k-mesh, 504 bands, 100 eV screening cutoff): 23 s on 16 vCPUs (AMD EPYC).", "r²SCAN+rVV10 single point with band energies (8 atoms, 147 k-points, bands at 10 k-points): 15 s on 4 vCPUs (Intel Xeon Platinum 8488C).", "G₀W₀@r²SCAN quasiparticle energies without the basis correction, with their ground state (8 atoms, 4×4×4 k-mesh, 504 bands, 100 eV screening cutoff): 3.2 min on 4 vCPUs (Intel Xeon).", "G₀W₀@r²SCAN quasiparticle energies with the basis correction, with their ground state (8 atoms, 4×4×4 k-mesh, 319 bands, 100 eV screening cutoff): 3.4 min on 4 vCPUs (Intel Xeon).", "r²SCAN single point, 2 runs (8 atoms): 6 s (75 k-points) and 17 s (200 k-points) on 4 vCPUs.", "r²SCAN single point with band energies, 2 runs (8 atoms, 147 k-points): 9 s (bands at 7 k-points) and 18 s (bands at 71 k-points) on 4 vCPUs.", "r²SCAN+SOC single point with band energies (8 atoms, 75 k-points, with a search for the band edges over many further k-points): 33 s on 4 vCPUs (AMD EPYC).", "Together these used 41 vCPU-minutes."]}}